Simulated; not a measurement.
{"formula": "Sn4GeTe5", "space_group": "I4", "property": "relaxed structure and formation energy", "method": {"name": "r²SCAN+rVV10", "program": "our DFT code"}, "notes": ["A learned potential took the relaxation's first steps, and DFT finished it. No distortion of lower symmetry was looked for, except any that an order of spins or orbitals brings, so the crystal may be unstable against one.", "The values with spin–orbit coupling rest on a further run, with no atom moved. All the others leave it out. In our tests on six compounds, our DFT code and VASP differed by 0.01 eV per atom on average in the coupling's effect on the formation energy.", "The hull is built from a list of measured and predicted phases of these elements, in the same method. Most of those were relaxed by a learned potential and then loosely by DFT, which in a few left the potential's cell as it was.", "A label such as Te1 counts that element's sites, in the structure's order.", "The formation energy is relative to grey Sn, diamond Ge and trigonal Te.", "Our list of phases has no other structure of this formula, so none was compared.", "Its two gaps alone don't show whether spin–orbit coupling has inverted the bands.", "With spin–orbit coupling a gap in r²SCAN+rVV10 is usually too narrow, unless the bands are inverted, so it needn't be nearer the real one than the gap without."], "caution": "Some of these results are doubtful; see the notes after them.", "values": {"formation_energy_eV_per_atom": -0.226, "energy_above_hull_meV_per_atom": 15, "cohesive_energy_eV_per_atom": 3.27, "band_gap_eV": 0.47, "gap_is_direct": false, "least_direct_gap_eV": 0.51, "density_g_per_cm3": 6.37, "volume_Å3_per_atom": 30.91, "magnetic_order": "none", "formation_energy_with_spin_orbit_eV_per_atom": -0.214, "band_gap_with_spin_orbit_eV": 0.24, "least_direct_gap_with_spin_orbit_eV": 0.25, "dimensions_of_bonding": 3, "is_polar": true, "nearest_neighbours_Å": {"Ge–Te": 2.78, "Sn–Te": 3.02}, "neighbours": {"Sn": "6 Te at 3.02 to 3.29 Å [SnTe₆ octahedron, angles 84 to 94°]", "Ge": "5 Te (1 at 2.78 and 4 at 3.05 Å) [GeTe₅ square pyramid; 1 more Te at 3.54 Å]", "Te1": "1 Ge at 2.78 Å and 4 Sn at 3.14 Å", "Te2": "5 Sn at 3.02 to 3.29 Å and 1 Ge at 3.05 Å"}, "lowest_mixture_of_other_formulas": [{"formula": "SnTe", "space_group": "Fm-3m", "share_of_atoms": 0.8, "formation_energy_eV_per_atom": -0.283, "structure_is_from": "the Materials Project"}, {"formula": "GeTe", "space_group": "R-3m", "share_of_atoms": 0.2, "formation_energy_eV_per_atom": -0.069, "structure_is_from": "Alexandria"}], "energy_above_that_mixture_meV_per_atom": 15}, "structure": {"cell": {"a": 9.896, "c": 6.312}, "sites": [["Sn", "8c", 0.0972, 0.3013, 0], ["Ge", "2a", 0, 0, 0.4776], ["Te", "2a", 0, 0, 0.0379], ["Te", "8c", 0.0982, 0.2906, 0.5213]], "relaxed_in": "r²SCAN+rVV10", "before_relaxation": {"source": "a calculated one from the Alexandria database", "space_group": "I4", "cell": {"a": 10.007, "c": 6.395}, "sites": [["Sn", "8c", 0.0973, 0.3013, 0], ["Ge", "2a", 0, 0, 0.4764], ["Te", "2a", 0, 0, 0.0375], ["Te", "8c", 0.098, 0.2901, 0.5213]]}}, "notes_on_the_results": {"notes": ["With a gap as narrow as this crystal's, r²SCAN+rVV10 can put the wrong valley lowest, as it does in Ge.", "Through its 6 Te, Sn shares edges with 9 Sn and 2 Ge, and corners with 5 Sn (Sn–Te–Sn 171 to 176°) and 2 Ge. Through its 5 Te, Ge shares edges with 8 Sn, and corners with 8 Sn.", "The relaxed crystal is itself among the listed phases, one from Alexandria.", "No moments survive from a start with parallel spins.", "The band gap is indirect, from the zone-boundary point k = (0.5, 0, 0.5) to a point near k = (0.52, 0.06, 0.48). At their nearest, the two edges' k-points lie 0.04 Å⁻¹ apart. The least direct gap lies at a point near k = (0.47, 0, 0.5). Here k is in the reciprocal axes of the conventional cell.", "In r²SCAN+rVV10, a gap as narrow as this crystal's is often half the real one, or less."], "on_the_method": {"known_error": "On compounds with a large volume per atom in our tests, it missed measured formation enthalpies by 0.06 eV per atom and volumes by 1.7% on average. Its competing phases and elements may have used any of our builds. Put on one zero, their energies agreed within 0.13 meV per atom in nine of ten, but about one magnetic run in fifty ended in another state."}}, "run_times": {"relaxation_and_ground_state": ["The learned potential PET-MAD, first guess at the structure, which DFT may not use (10 atoms): 10 s on 4 vCPUs (Intel Xeon).", "Our DFT code, r²SCAN+rVV10 single point, 3 runs (10 atoms): from 9 s (45 k-points) to 21 s (160 k-points) on 4 vCPUs (AMD EPYC), summing to 46 s.", "Our DFT code, r²SCAN+rVV10 relaxation, 2 runs (10 atoms): 14 s (81 k-points, 7 steps) and 18 s (160 k-points, 6 steps) on 16 vCPUs (AMD EPYC).", "Our DFT code, r²SCAN+rVV10 single point with band energies, 2 runs (10 atoms, 96 k-points): 12 s (bands at 63 k-points) and 12 s (bands at 42 k-points) on 16 vCPUs (AMD EPYC).", "Our DFT code, r²SCAN+rVV10 single point with band energies, 3 runs (10 atoms, 96 k-points): from 17 s to 21 s (both of those: bands at 15 k-points) on 4 vCPUs (AMD EPYC), summing to 56 s.", "Our DFT code, r²SCAN+rVV10+SOC single point with band energies, 2 runs (10 atoms, 45 k-points): 18 s (bands at 12 k-points) and 37 s (with a search for the band edges over many further k-points) on 16 vCPUs (AMD EPYC).", "Together these used 37 vCPU-minutes."]}}